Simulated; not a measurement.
{"conductor": "NiAl (CsCl type)", "boundary": "Σ7 (321)[-111] symmetric tilt boundary", "disorientation_deg": 38.2, "guest": "S in place of Ni", "series": ["The resistance that guests add to the Σ7 (321)[-111] symmetric tilt boundary of NiAl (CsCl type)", "The resistance that S adds to conductors' grain boundaries"], "method": "Landauer transmission at zero bias between two semi-infinite perfect crystals, from plane-wave PAW DFT in our DFT code, in r²SCAN, PBEsol and LAK (the meta-GGA of Lebeda, Aschebrock and Kümmel), all on one structure. The junction's potential comes from a slab of 132 atoms, with about 15 Å or more of each crystal, k-points that span 38 Å or more, a Gaussian smearing of 0.1 eV and no search for lower electronic states. Each crystal's potential comes from a bulk run of its own. The plane waves fade out smoothly around 480 eV in r²SCAN, 360 eV in PBEsol and 570 eV in LAK. The conductance per area, G, is averaged over the electrons' energies at 300 K, with the atoms at rest, and is summed over 472 inequivalent k-points in r²SCAN, which the program refined. With G₁ and G₂ the perfect crystals' ballistic conductances, the specific resistance is 1/G − (1/G₁ + 1/G₂)/2, a formula that takes the arriving electrons' directions to be randomised. 1 fΩ m² is 10⁻¹⁵ Ω m². Those sizes and methods are of the cell with 3.26 guests per nm². The clean boundary has the same cutoffs, in its own repeat.", "structure_found_by": "The clean boundary is flat, ordered and at 0 K. 787 trials on interatomic potentials, ranked by the learned potential PET-MAD, proposed its forms, at the crystal's own composition. r²SCAN relaxed the best in a periodic bicrystal, whose boundaries are about 13 Å apart, and this is the lowest that ended soundly, or the simplest that ties with it. It was then set between two perfect crystals at r²SCAN's lattice, which were held at the offset of that bicrystal's grains, and r²SCAN relaxed the 20 Å between them again, in a slab with about 7 Å or more of each. At 1.09 guests per nm², a learned potential proposed the guest's sites, r²SCAN relaxed 7 of them, and the lowest sound one was taken. Each denser cell starts from that site in a smaller repeat, with no new search, so it needn't be the lowest form at its coverage, and whether it would form wasn't calculated. Every cell was relaxed as a bicrystal with guests at one of its two boundaries, whose grains could part and slide, and then between perfect crystals as the clean one was. The guests are an ordered array, and not a random one. The dilute guest had no moment over 0.1 μB, so no cell has spin.", "tests": "On 15 ordered grain boundaries in 11 conductors, 25 Å of each crystal in the slab changed the resistance by at most 0.5%. Relaxing a region about 10 Å thicker around each of those boundaries changed its resistance by at most 2%. As a second code, SIESTA with TBtrans repeated 200 of our smaller ordered boundaries in PBEsol, on the same structures and by the same formula. Of those, 95 had a guest, and 183 were drawn at random. It gave no result on 2 more. Our DFT code's whole resistance differed from SIESTA's by a median 1.3%, and by at most 20%. In seven null tests, in which the guest was the host's own atom in a shaken supercell, the resistance came within 1.5% of the clean boundary's, and our margin for a real change is twice that. Without the refined run, what the guests add in the main method moved by a median 0.2% of the clean boundary's resistance, and by at most 3%, in 51 cells of 19 cases. A null test at copper's coherent twin was then 3.6% off, so without that run the margin is 7% at a boundary that reflects under a tenth.", "lab_check": "We found no usable measurement of what a known amount of an impurity adds to a boundary's resistance. On elemental metals' clean boundaries this method missed its lab check, as in earlier studies, since real polycrystals resisted up to several times as much.", "the_dilute_site": {"about": "In r²SCAN, PBEsol and RPBE, on r²SCAN's structures, scaled to each method's lattice, at a fixed length and at 0 K. A negative energy favours the boundary over the guest's lowest such site in the bulk. In 20 tests, twice the area moved such an energy by about 0.04 eV on average (3 to 6% of the mean size), and by 0.2 eV at most. The lab check above isn't of these energies.", "sort": "in place of Ni", "distance_from_the_boundary's_plane_A": 0.88, "segregation_energy_eV": {"r²SCAN": -1.66, "PBEsol": -1.44, "RPBE": -1.36}}, "by_coverage": [{"guests_per_nm2": 1.09, "guests'_spacing_along_their_rows_and_between_those_A": [9.1, 10.1], "doubts": ["Some of these results are doubtful; see the notes after them."], "results": {"r²SCAN": {"specific_resistance_fOhm_m2": 0.994, "conductance_per_fOhm_m2": 0.5123, "perfect_crystal's_ballistic_conductance_per_fOhm_m2": 1.04, "percent_of_channels_reflected": 50.9, "program's_estimate_of_the_k_sum's_error_in_the_conductance_percent": 0.7}, "PBEsol": {"specific_resistance_fOhm_m2": 0.943, "conductance_per_fOhm_m2": 0.5271, "perfect_crystal's_ballistic_conductance_per_fOhm_m2": 1.05, "percent_of_channels_reflected": 49.7, "program's_estimate_of_the_k_sum's_error_in_the_conductance_percent": 0.7}, "LAK": {"specific_resistance_fOhm_m2": 1.06, "conductance_per_fOhm_m2": 0.4947, "perfect_crystal's_ballistic_conductance_per_fOhm_m2": 1.04, "percent_of_channels_reflected": 52.6, "program's_estimate_of_the_k_sum's_error_in_the_conductance_percent": 0.7}}, "clean_boundary's_specific_resistance_fOhm_m2": {"r²SCAN": 0.739, "PBEsol": 0.709, "LAK": 0.79}, "added_resistance_fOhm_m2": {"r²SCAN": 0.255, "PBEsol": 0.233, "LAK": 0.272}, "added_as_percent_of_the_clean": {"r²SCAN": 35, "PBEsol": 33, "LAK": 34}, "agreement": "All 3 methods with a value have it raise the resistance, by 33% to 35%.", "in_r²SCAN": {"guest's_neighbours_within_1.25_times_its_shortest_bonds_A": {"Ni": [2.3, 2.34, 2.45], "Al": [2.38, 2.45, 2.5, 2.67]}, "widening_over_the_clean_boundary_A": 0.13, "grains'_slide_from_the_start_A": 0.02, "largest_change_in_a_distance_under_3.5_A_from_the_start_A": 0.06, "guest's_Bader_charge_e": -1.46}, "notes_on_the_results": {"doubts": ["In r²SCAN and PBEsol and LAK this cell or the clean one lacks the second, refined self-consistent run, so their difference is less sure."]}}, {"guests_per_nm2": 3.26, "guests'_spacing_along_their_rows_and_between_those_A": [5.0, 6.2], "doubts": ["Some of these results are doubtful; see the notes after them."], "results": {"r²SCAN": {"specific_resistance_fOhm_m2": 1.48, "conductance_per_fOhm_m2": 0.4113, "perfect_crystal's_ballistic_conductance_per_fOhm_m2": 1.05, "percent_of_channels_reflected": 60.7, "program's_estimate_of_the_k_sum's_error_in_the_conductance_percent": 0.8}, "PBEsol": {"specific_resistance_fOhm_m2": 1.37, "conductance_per_fOhm_m2": 0.4303, "perfect_crystal's_ballistic_conductance_per_fOhm_m2": 1.05, "percent_of_channels_reflected": 59.0, "program's_estimate_of_the_k_sum's_error_in_the_conductance_percent": 0.7}, "LAK": {"specific_resistance_fOhm_m2": 1.56, "conductance_per_fOhm_m2": 0.3978, "perfect_crystal's_ballistic_conductance_per_fOhm_m2": 1.04, "percent_of_channels_reflected": 61.9, "program's_estimate_of_the_k_sum's_error_in_the_conductance_percent": 0.8}}, "clean_boundary's_specific_resistance_fOhm_m2": {"r²SCAN": 0.739, "PBEsol": 0.709, "LAK": 0.79}, "added_resistance_fOhm_m2": {"r²SCAN": 0.736, "PBEsol": 0.663, "LAK": 0.765}, "added_as_percent_of_the_clean": {"r²SCAN": 100, "PBEsol": 93, "LAK": 97}, "agreement": "All 3 methods with a value have it raise the resistance, by 93% to 100%.", "in_r²SCAN": {"guest's_neighbours_within_1.25_times_its_shortest_bonds_A": {"Ni": [2.24, 2.28, 2.31], "Al": [2.41, 2.43, 2.53, 2.82]}, "widening_over_the_clean_boundary_A": 0.32, "grains'_slide_from_the_start_A": 0.57, "largest_change_in_a_distance_under_3.5_A_from_the_start_A": 0.86, "guest's_Bader_charge_e": "left out, as the program doubted its basins"}, "notes_on_the_results": {"doubts": ["From its start at the searched site the grains slid by 0.6 Å, and neighbours' distances changed by up to 0.9 Å. So the boundary has changed its form, and the added resistance includes that.", "In r²SCAN and PBEsol and LAK this cell or the clean one lacks the second, refined self-consistent run, so their difference is less sure."]}}], "the_boundary": {"about": "In r²SCAN, for the clean boundary in the periodic bicrystal. A bond joins unlike atoms within 3.1 Å. An atom is disturbed if its neighbours lie, as a root mean square, over a tenth of the shortest bond from their places in either grain.", "lattice_constants_A": [2.864, 2.864, 2.864], "energy_J_m2": 1.101, "excess_volume_A3_per_A2": 0.23, "repeat's_area_A2": 30.7, "the_boundary's_plane_is": "no mirror or glide plane", "disturbed_atoms_per_nm2": 52.1, "net_bonds_missing_per_nm2": 16.3, "shortest_distances_A": {"bicrystal": {"Al–Al": 2.64, "Al–Ni": 2.34, "Ni–Ni": 2.56}, "bulk": {"Al–Al": 2.86, "Al–Ni": 2.48, "Ni–Ni": 2.86}}}, "structure_at_3.26_guests_per_nm2": {"guest's_place_among_the_atoms_between_counted_from_0": 24, "repeat_in_the_plane_A": [[4.9602, 0.0, 0.0], [1.6534, 6.1864, 0.0]], "lower_crystal": {"fills_the_heights_below_A": 3.173, "vectors_A": [[-4.9602, 0.0, 0.0], [-1.6534, -6.1864, 0.0], [1.6534, 2.2094, 0.7654]], "atoms_A": [["Ni", 4.909, 4.333, 6.617], ["Al", 5.736, 4.775, 8.914]]}, "atoms_between_A": [["Al", 2.43, 1.685, 3.553], ["Ni", 4.909, 1.679, 3.562], ["Al", 4.085, 3.893, 4.324], ["Ni", 1.604, 3.89, 4.327], ["Al", 5.738, 6.097, 5.09], ["Ni", 3.257, 6.107, 5.075], ["Al", 0.776, 2.124, 5.857], ["Ni", 3.262, 2.123, 5.84], ["Al", 2.43, 4.336, 6.616], ["Ni", 4.909, 4.334, 6.635], ["Al", 2.423, 0.361, 7.367], ["Ni", 4.894, 0.357, 7.388], ["Ni", 1.608, 2.566, 8.152], ["Al", 4.091, 2.565, 8.154], ["Ni", 3.296, 4.771, 8.892], ["Al", 5.762, 4.783, 8.955], ["Al", 0.755, 0.781, 9.655], ["Ni", 3.204, 0.805, 9.675], ["Al", 2.387, 3.071, 10.41], ["Ni", 4.866, 3.004, 10.527], ["Al", 4.05, 5.204, 11.205], ["Al", 4.172, 1.149, 11.834], ["Ni", 1.737, 1.335, 11.876], ["Ni", 3.152, 3.403, 12.712], ["S", 1.797, 5.233, 12.893], ["Al", 5.487, 3.169, 13.072], ["Al", 2.892, 1.179, 14.069], ["Ni", 0.436, 0.919, 14.084], ["Al", 3.202, 4.975, 14.836], ["Ni", 5.609, 5.087, 14.891], ["Ni", 4.087, 2.857, 15.351], ["Al", 1.532, 2.837, 15.635], ["Ni", 2.279, 0.582, 16.323], ["Al", 4.761, 0.655, 16.394], ["Ni", 2.298, 4.619, 17.108], ["Al", 4.787, 4.579, 17.125], ["Al", 3.155, 2.4, 17.843], ["Ni", 0.674, 2.397, 17.886], ["Ni", 3.948, 0.196, 18.657], ["Al", 1.48, 0.188, 18.648], ["Ni", 3.961, 4.164, 19.401], ["Al", 1.489, 4.163, 19.409], ["Ni", 2.327, 1.949, 20.173], ["Al", 4.802, 1.953, 20.174], ["Al", 4.799, 5.922, 20.943], ["Ni", 2.319, 5.919, 20.949], ["Al", 3.154, 3.713, 21.704], ["Ni", 5.637, 3.711, 21.712], ["Al", 1.504, 1.503, 22.472], ["Ni", 3.985, 1.503, 22.468], ["Al", 1.5, 5.481, 23.241], ["Ni", 3.979, 5.48, 23.235]], "upper_crystal": {"fills_the_heights_above_A": 23.621, "vectors_A": [[4.9602, 0.0, 0.0], [1.6534, 6.1864, 0.0], [-1.6534, -2.2094, 0.7654]], "atoms_A": [["Ni", 2.331, 1.945, 20.177], ["Al", 1.505, 1.503, 22.473]]}}, "run_times": ["r²SCAN relaxation between two leads, in our DFT code (88 atoms): 15 s on one H200.", "r²SCAN relaxation of a bicrystal and its third vector, in our DFT code, 2 runs (204 atoms): 167 to 283 s each on 32 vCPUs (AMD EPYC 9755, Intel Xeon).", "r²SCAN relaxation between two leads, in our DFT code, 2 runs (88 to 252 atoms): 72 to 890 s each on 32 vCPUs (AMD EPYC, Intel Xeon).", "r²SCAN transmission in our DFT code (384 atoms): 288 s on one H100.", "PBEsol transmission in our DFT code (384 atoms): 202 s on one H100.", "LAK transmission in our DFT code (384 atoms): 614 s on one H100.", "r²SCAN transmission in our DFT code, 2 runs (132 atoms): 915 to 1,611 s each on 32 vCPUs (AMD EPYC 9755, Intel Xeon).", "PBEsol transmission in our DFT code, 2 runs (132 atoms): 556 to 1,136 s each on 32 vCPUs (AMD EPYC, Intel Xeon).", "LAK transmission in our DFT code, 2 runs (132 atoms): 2,821 to 3,815 s each on 32 vCPUs (AMD EPYC 9755, Intel Xeon).", "r²SCAN relaxation of a bicrystal and its third vector, in our DFT code, 2 runs (68 atoms): 97 to 216 s each on 16 vCPUs (AMD EPYC 9R45, Intel Xeon)."]}